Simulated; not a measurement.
{"formula": "TcSe3O4", "space_group": "Pm", "property": "band gap", "method": {"name": "HSE06, without phonons or spin–orbit coupling, but for the values that name the coupling", "program": "dft", "known_error": "In our tests on 27 semiconductors to which it gave under 1 eV, HSE06 missed the measured gap by 0.2 eV on average."}, "notes": ["The change that spin–orbit coupling makes to the gap is from HSE06 made self-consistent with it.", "Coordinates of k are in the reciprocal axes of the conventional cell."], "caution": "The crystal's structure or ground state is in some doubt; see the notes after the results.", "structure": {"cell": {"a": 7.297, "b": 7.266, "c": 6.23, "beta": 98.39}, "sites": [["Tc", "1a", 0, 0, 0], ["Tc", "1b", 0.176, 0.5, 0.8181], ["Se", "1a", 0.4352, 0, 0.6803], ["Se", "1b", 0.7137, 0.5, 0.1378], ["Se", "2c", 0.5128, 0.2655, 0.2282], ["Se", "2c", 0.6584, 0.2021, 0.5748], ["O", "1a", 0.2005, 0, 0.1806], ["O", "1a", 1.048, 0, 0.7403], ["O", "1b", 0.1414, 0.5, 1.0821], ["O", "1b", 0.9684, 0.5, 0.6511], ["O", "2c", 0.306, 0.308, 0.7776], ["O", "2c", 0.8681, 0.192, 0.0312]], "relaxed_in": "r²SCAN+rVV10", "starting_structure": "a calculated one from the Alexandria database"}, "values": {"band_gap_eV": 0.53, "gap_type": "indirect", "valence_top_at": "zone-boundary point k = (0.5, 0, 0)", "conduction_bottom_at": "zone-boundary point k = (0, 0.5, 0)", "least_direct_gap_eV": 0.65, "least_direct_gap_at": "zone-boundary point k = (0, 0.5, 0)", "band_gap_with_spin_orbit_eV": 0.52, "conduction_bottom_with_spin_orbit_at": "zone-boundary point k = (0.5, 0.5, 0)", "least_direct_gap_with_spin_orbit_eV": 0.65}, "ground_state": {"method": "r²SCAN+rVV10", "program": "dft", "energy_above_hull_meV_per_atom": 164, "band_gap_eV": 0.13, "magnetic_order": "none"}, "notes_on_the_results": {"notes": ["The remaining notes are on the crystal's structure and ground state.", "The crystal's relaxation moved far from the starting structure.", "Started from a learned potential's guess instead, DFT relaxes the crystal into another form, with space group Pm and 19.91 Å³ per atom, which is 8 meV per atom lower, and which the energy above the hull doesn't count."]}, "run_times": {"this_property": ["HSE06 single point with band energies, 4 runs (16 atoms): from 21 s (12 k-points, bands at 6 k-points) to 91 s (54 k-points, bands at 6 k-points) on 16 vCPUs (Intel Xeon), summing to 4.0 min.", "HSE06 single point, 2 runs (16 atoms): 23 s (12 k-points) and 38 s (54 k-points) on 16 vCPUs (Intel Xeon).", "r²SCAN+SOC single point with band energies (16 atoms, 40 k-points, with a search for the band edges over many further k-points): 23 s on 16 vCPUs (Intel Xeon).", "HSE06+SOC single point with band energies, 10 runs (16 atoms, 12 k-points): from 1.7 min (bands at 3 k-points) to 6.6 min (bands at 10 k-points) on 32 vCPUs (Intel Xeon), summing to 33 min.", "r²SCAN single point (16 atoms, 36 k-points): 24 s on 4 vCPUs (Intel Xeon).", "r²SCAN single point (16 atoms, 120 k-points): 24 s on 16 vCPUs (Intel Xeon).", "r²SCAN single point with band energies, 2 runs (16 atoms, 72 k-points): 33 s (bands at 132 k-points) and 55 s (bands at 16 k-points) on 16 vCPUs (Intel Xeon).", "Together these used 20 vCPU-hours."]}}